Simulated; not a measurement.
{"formula": "YMnFeO5", "space_group": "Pbam", "property": "orbital make-up of the electronic states", "method": {"name": "r²SCAN+U (U = 1.7 eV on Mn and 2.5 eV on Fe), with Löwdin's projections of the states", "program": "our DFT code", "known_error": "In our tests on eleven compounds of Cr to Ni, VASP's U, which acts on other orbitals than our DFT code's, gave the d states 1 to 9 points more of the valence edge, in one made the lowest empty state another band's, and moved the d states' centre up by up to 0.4 eV and the anion's p down by up to 0.6 in the five where those were compared, while another choice of orbitals often changes a share by 10 to 60% of itself."}, "notes": ["Our DFT code projects the states on free atoms' orbitals, made orthogonal by Löwdin's method, and our own script averages over energy, so counts and shares are approximate.", "A shell's centre is the mean energy of the middle 80% of its filled states, over all its element's atoms, and its marks are the means around their 10% and 90% points. Its count includes its share of the bonds, so a formally empty shell has one too.", "What a shell has below the lowest energy that is counted, as in the 2s bands of N, O and F, is left out, so its count can be short.", "Energies are from the valence-band top, and states are counted down to −12 eV. A shell may have gaps between its marks, so its centre is a mean and needn't be a level. Weight in a distant band can pull a mark far out, and the centre too.", "The U lowers the filled states of the shell that it acts on and raises the empty ones, so these figures depend on its size.", "The shares of the highest filled and the lowest empty state are means over any states that are degenerate with them. Those within 0.3 eV can differ, since a flatter band nearby can outweigh that state.", "The rest of the states lies in shells that aren't named, such as most elements' outer s, or in no orbital, as between the atoms. Most metals' empty p shells aren't projected on, so their neighbours' counts and shares take in part of that weight.", "The d shell of Y is wide enough to take in part of the neighbours' states, so its weight in the filled states can be too high.", "The remaining notes are on the crystal's structure and ground state.", "In our tests on oxides, the gap in r²SCAN with a U missed measured ones by 0.5 eV on average, and was about as often too wide as too narrow.", "r²SCAN+U can choose the wrong magnetic order, or give one to a crystal that really has none."], "values": {"filled_shells": {"Y 4d": {"electrons_per_atom": 1.1, "centre_eV": -3.58, "lower_mark_eV": -6.0, "upper_mark_eV": -1.8}, "Mn 3d": {"electrons_per_atom": 4.8, "centre_eV": -4.57, "lower_mark_eV": -6.6, "upper_mark_eV": -2.0}, "Fe 3d": {"electrons_per_atom": 5.7, "centre_eV": -5.96, "lower_mark_eV": -7.3, "upper_mark_eV": -2.2}, "O 2p": {"electrons_per_atom": 5.0, "centre_eV": -3.28, "lower_mark_eV": -6.0, "upper_mark_eV": -1.4}}, "shares_within_0.3_eV_of_the_valence_band_top_percent": {"O 2p": 75, "Fe 3d": 18, "Mn 3d": 3, "Y 4d": 2, "the rest": 3}, "shares_within_0.3_eV_of_the_conduction_band_bottom_percent": {"Mn 3d": 40, "Fe 3d": 28, "O 2p": 22, "Y 4d": 2, "the rest": 8}, "shares_of_the_highest_filled_state_percent": {"O 2p": 80, "Fe 3d": 16, "Mn 3d": 1, "Y 4d": 1, "the rest": 2}, "shares_of_the_lowest_empty_state_percent": {"Fe 3d": 38, "Mn 3d": 38, "O 2p": 13, "Y 4d": 2, "the rest": 9}, "other_spins_edge_below_the_valence_band_top_eV": 0.81, "other_spins_edge_above_the_conduction_band_bottom_eV": 0.54, "top_and_bottom_have_opposite_spins": true}, "structure": {"cell": {"a": 7.28, "b": 8.53, "c": 5.704}, "sites": [["Y", "4g", 0.1333, 0.3312, 0], ["Mn", "4e", 0, 0, 0.2502], ["Fe", "4h", 0.1092, 0.6465, 0.5], ["O", "4f", 0, 0.5, 0.2656], ["O", "4g", 0.1602, 0.0575, 0], ["O", "4h", 0.1495, 0.0686, 0.5], ["O", "8i", 0.1049, 0.7977, 0.2409]], "relaxed_in": "r²SCAN+U (U = 1.7 eV on Mn and 2.5 eV on Fe)", "starting_structure": "a calculated one from the Materials Project"}, "ground_state": {"method": "r²SCAN+U", "program": "our DFT code", "energy_above_hull_meV_per_atom": 0, "magnetic_order": "ferrimagnetic"}, "run_times": {"this_property": ["Our DFT code, r²SCAN+U single point with density of states (32 atoms, 60 k-points, 560-point k-mesh for the density of states, spin-polarised): 2.4 min on 16 vCPUs (AMD EPYC)."]}}